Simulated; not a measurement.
{"conductor": "ScAl (CsCl type)", "space_group": "Pm-3m (221)", "shape": "a free-standing (110) film", "atoms_in_the_bare_cut's_repeat": "Al10Sc10", "nominal_thickness_nm_at_r²SCAN's_lattice": 2.39, "series": ["The (110) films of ScAl (CsCl type)"], "about": "The ballistic conductance counts the channels that are open along the current, with the atoms at rest. It's the most that this perfect periodic structure could pass, with ideal contacts, and isn't a resistivity: a real line conducts far less once it's longer than a mean free path, and roughness can scatter its surface's states most.", "method": "Plane-wave PAW DFT in VASP, in r²SCAN, PBEsol and RPBE, at 450 eV, with the datasets Al and Sc_sv, about 15 Å of vacuum and no dipole correction. The structure is r²SCAN's, and in PBEsol and RPBE it's scaled evenly to that method's own bulk volume, without being relaxed again. The self-consistent run, which gives the work function, has a Gaussian smearing of 0.06 eV, and k-points that span 60 Å or more. In its fixed potential we took the bands and their slopes at 140 k-points in r²SCAN. Our own script then continued each level linearly across its cell of that mesh, found the chemical potential at 300 K, and averaged the number of open channels over the electrons' energies. The bulk's values are calculated likewise, along the same direction. The nominal thickness is that of a layer that holds the conductor's atoms at the bulk's mean volume for an atom. The excess energy is at 0 K, over as much of the bulk crystal as its atoms make. 1 fΩ m² is 10⁻¹⁵ Ω m², and one quantum is 77.5 µS.", "structure_found_by": "It's a flat cut through the crystal. It keeps r²SCAN's bulk lattice along its plane, in the shortest repeat. PBEsol relaxed all its atoms, both as cut and from a shaken start with no symmetry. The shaken one ended no lower, to within 7 meV, so r²SCAN then relaxed the other. Longer repeats and other packings weren't searched, so it needn't be the lowest form, and a real film might reconstruct or break up. r²SCAN's relaxation has 0.1 eV of smearing, and k-points that span 40 Å or more. With those it also tried a start with parallel moments and one with mixed signs. No moment of 0.1 μB stayed that lowers the cell by 3 meV, so the final runs start with no spin.", "tests": "Our sums gave free electrons' exact conductance within 1% in one, two and three dimensions, but they can miscount at a node or a small gap, usually upwards, unless the mesh there is very fine. Several metals' bulk conductances are within about 1% of those that a second code, our DFT code, gave by another method, and CoSi's and CuAl2's within 3%. A finer mesh moved most tested bulks' by at most about 1%. In seven films, of Cu, Ru, Mo, NiAl, MoP, CoSi and NbAs, a cutoff of 600 eV, 5 Å more vacuum, denser k-points or a finer mesh for the bands moved r²SCAN's conductance by at most 1.1%, its excess energy by 0.4% and its work function by 0.03 eV (0.7%). ", "lab_check": "The conductance hasn't been checked against measurements. The work functions missed our check, on 24 clean faces of ten elements, in films of 1.5 nm or more, against Derry, Kern and Worth's recommended values (as arXiv:1902.07811 quotes them). On average r²SCAN's were 0.28 eV (5.9%) off, PBEsol's 0.20 eV (4.2%) and RPBE's 0.41 eV (8.7%), mostly too low, where our mark was 5%. Their changes between faces were 38 to 43% off, against a mark of 35%, though about 89% had the right sign.", "results": {"r²SCAN": {"ballistic_conductance_along": {"[001]": {"in_quanta_of_2e2_over_h_per_nm_of_width": 11.7, "per_area_of_the_cross_section_per_fOhm_m2": 0.38, "the_bulk's_per_fOhm_m2": 0.379, "over_the_bulk's": 1.0, "quanta_with_the_chemical_potential_shifted_by_eV": {"-0.2": 11.7, "-0.1": 11.1, "+0.1": 12.1, "+0.2": 12.3}, "conductivity_over_the_bulk's_if_all_states_had_one_lifetime": 0.903}, "[1-10]": {"in_quanta_of_2e2_over_h_per_nm_of_width": 11.5, "per_area_of_the_cross_section_per_fOhm_m2": 0.374, "the_bulk's_per_fOhm_m2": 0.387, "over_the_bulk's": 0.966, "quanta_with_the_chemical_potential_shifted_by_eV": {"-0.2": 11.9, "-0.1": 11.4, "+0.1": 11.9, "+0.2": 12.5}, "conductivity_over_the_bulk's_if_all_states_had_one_lifetime": 0.787}}, "density_of_states_at_the_chemical_potential_per_eV_and_atom_of_the_conductor": 0.419, "the_bulk's_density_of_states": 0.358, "work_function_eV": 3.63, "excess_energy_eV_per_atom": 0.137, "excess_energy_per_nominal_surface_J_m2": 1.36}, "PBEsol": {"lengths_scaled_by": 0.992, "ballistic_conductance_along": {"[001]": {"in_quanta_of_2e2_over_h_per_nm_of_width": 11.6, "per_area_of_the_cross_section_per_fOhm_m2": 0.38, "the_bulk's_per_fOhm_m2": 0.372, "over_the_bulk's": 1.02, "quanta_with_the_chemical_potential_shifted_by_eV": {"-0.2": 11.7, "-0.1": 11.0, "+0.1": 12.2, "+0.2": 12.5}, "conductivity_over_the_bulk's_if_all_states_had_one_lifetime": 0.911}, "[1-10]": {"in_quanta_of_2e2_over_h_per_nm_of_width": 11.3, "per_area_of_the_cross_section_per_fOhm_m2": 0.37, "the_bulk's_per_fOhm_m2": 0.381, "over_the_bulk's": 0.97, "quanta_with_the_chemical_potential_shifted_by_eV": {"-0.2": 11.8, "-0.1": 11.1, "+0.1": 11.6, "+0.2": 12.4}, "conductivity_over_the_bulk's_if_all_states_had_one_lifetime": 0.778}}, "density_of_states_at_the_chemical_potential_per_eV_and_atom_of_the_conductor": 0.459, "the_bulk's_density_of_states": 0.38, "work_function_eV": 3.67, "excess_energy_eV_per_atom": 0.143, "excess_energy_per_nominal_surface_J_m2": 1.45}, "RPBE": {"lengths_scaled_by": 1.011, "ballistic_conductance_along": {"[001]": {"in_quanta_of_2e2_over_h_per_nm_of_width": 11.9, "per_area_of_the_cross_section_per_fOhm_m2": 0.381, "the_bulk's_per_fOhm_m2": 0.379, "over_the_bulk's": 1.0, "quanta_with_the_chemical_potential_shifted_by_eV": {"-0.2": 11.9, "-0.1": 11.6, "+0.1": 12.1, "+0.2": 12.5}, "conductivity_over_the_bulk's_if_all_states_had_one_lifetime": 0.902}, "[1-10]": {"in_quanta_of_2e2_over_h_per_nm_of_width": 11.6, "per_area_of_the_cross_section_per_fOhm_m2": 0.371, "the_bulk's_per_fOhm_m2": 0.388, "over_the_bulk's": 0.957, "quanta_with_the_chemical_potential_shifted_by_eV": {"-0.2": 12.1, "-0.1": 11.7, "+0.1": 11.8, "+0.2": 12.8}, "conductivity_over_the_bulk's_if_all_states_had_one_lifetime": 0.761}}, "density_of_states_at_the_chemical_potential_per_eV_and_atom_of_the_conductor": 0.476, "the_bulk's_density_of_states": 0.407, "work_function_eV": 3.48, "excess_energy_eV_per_atom": 0.119, "excess_energy_per_nominal_surface_J_m2": 1.16}}, "agreement_on_the_conductance_per_area": {"[001]": {"range_across_methods_as_percent_of_their_mean": 0, "it_is": "within 3% of the bulk's in at least one method"}, "[1-10]": {"range_across_methods_as_percent_of_their_mean": 1, "it_is": "within 3% of the bulk's in at least one method"}}, "inside_the_film": {"about": "In r²SCAN. The shares of the conductance along [001] weigh each state by its projections on the atoms' spheres, which favour d orbitals.", "layers": 10, "spacings_of_the_top_layers_in_the_bulk_and_here_A": [[2.385, 2.402], [2.385, 2.439], [2.385, 2.365]], "percent_of_the_conductance_by_layer_from_the_top": [["AlSc", 12.3], ["AlSc", 12.1], ["AlSc", 9.3], ["AlSc", 7.7], ["AlSc", 8.6], ["AlSc", 8.6], ["AlSc", 7.7], ["AlSc", 9.3], ["AlSc", 12.1], ["AlSc", 12.3]]}, "structure_in_r²SCAN": {"repeat_A": [[3.3735, 0.0, 0.0], [0.0, 4.7708, 0.0]], "currents'_directions": {"[001]": [1.0, 0.0, 0.0], "[1-10]": [0.0, 1.0, 0.0]}, "atoms_A": [["Al", 3.373, 0.0, 7.6], ["Sc", 1.687, 2.385, 7.291], ["Al", 3.373, 2.385, 9.693], ["Sc", 1.687, 0.0, 10.001], ["Al", 3.373, 0.0, 12.386], ["Sc", 1.687, 2.385, 12.186], ["Al", 3.373, 2.385, 14.575], ["Sc", 1.687, 0.0, 14.727], ["Al", 3.373, 0.0, 17.13], ["Sc", 1.687, 2.385, 16.994], ["Al", 3.373, 2.385, 19.37], ["Sc", 1.687, 0.0, 19.506], ["Al", 3.373, 0.0, 21.925], ["Sc", 1.687, 2.385, 21.773], ["Al", 3.373, 2.385, 24.114], ["Sc", 1.687, 0.0, 24.314], ["Al", 3.373, 0.0, 26.807], ["Sc", 1.687, 2.385, 26.499], ["Al", 3.373, 2.385, 28.9], ["Sc", 1.687, 0.0, 29.209]]}, "run_times": ["r²SCAN relaxation of a bulk crystal, in VASP, 2 runs (2 atoms): 13 to 19 s each on 16 vCPUs (AMD EPYC, Intel Xeon).", "r²SCAN bands of a bulk crystal, in VASP (2 atoms): 175 s on 16 vCPUs (Intel Xeon).", "PBEsol relaxation of a bulk crystal, in VASP, 2 runs (2 atoms): 6 to 12 s each on 16 vCPUs (AMD EPYC, Intel Xeon).", "PBEsol bands of a bulk crystal, in VASP (2 atoms): 83 s on 16 vCPUs (AMD EPYC).", "RPBE relaxation of a bulk crystal, in VASP, 2 runs (2 atoms): 6 to 14 s each on 16 vCPUs (AMD EPYC, Intel Xeon).", "RPBE bands of a bulk crystal, in VASP (2 atoms): 83 s on 16 vCPUs (Intel Xeon).", "PBEsol relaxation of a film, in VASP, 2 runs (20 atoms): 927 to 1,941 s each on 16 vCPUs (AMD EPYC, Intel Xeon).", "r²SCAN relaxation of a film, in VASP (20 atoms): 3,342 s on 16 vCPUs (AMD EPYC).", "r²SCAN single point of a film, in VASP, 2 runs (20 atoms): 3,671 to 3,699 s each on 16 vCPUs (AMD EPYC, Intel Xeon).", "r²SCAN bands of a film, in VASP (20 atoms): 4,222 s on 16 vCPUs (AMD EPYC).", "r²SCAN single point of a bulk crystal, in VASP (2 atoms): 79 s on 16 vCPUs (Intel Xeon).", "PBEsol bands of a film, in VASP (20 atoms): 1,788 s on 16 vCPUs (AMD EPYC).", "PBEsol single point of a bulk crystal, in VASP (2 atoms): 34 s on 16 vCPUs (AMD EPYC).", "RPBE bands of a film, in VASP (20 atoms): 1,241 s on 32 vCPUs (AMD EPYC).", "RPBE single point of a bulk crystal, in VASP (2 atoms): 24 s on 16 vCPUs (AMD EPYC)."]}